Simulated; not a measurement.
{"reaction": "Ga(NMe2)2(OH) → Ga(NMe2)2 + OH", "what": "Loss of OH from bis(dimethylamido)(hydroxo)gallium as a radical, in the gas", "ligands": {"NMe2": "dimethylamido", "OH": "hydroxo"}, "about": "Each species is calculated as one uncharged molecule in vacuum, in its lowest form found, whatever its form in a real solid, liquid or vapour. Molecules are chosen to fill series, and some have never been made.", "series": ["Loss of OH from M(NMe2)2(OH) as a radical, in the gas", "Loss of X from Ga(NMe2)2X as a radical, in the gas", "Loss of OH from Ga(OH)Z2 as a radical, in the gas", "Loss of OH from Ga(OH)ₙ(NMe2)₃₋ₙ as a radical, in the gas"], "method": {"program": "The DFT code, in Gaussian basis sets, with all electrons and scalar relativity (X2C).", "structures": "Shapes, conformers and spins were searched with the learned potential OrbMol-v2. The lowest few of each spin were then relaxed in PBE0-D3(BJ), which also gave the harmonic vibrations. That used x2c-TZVPPall on C and H, and the energies' basis on other atoms.", "energies": "Single points on those structures, each with a search for lower electronic states, in x2c-TZVPPall (quadruple zeta from K on) with added diffuse functions, and with no counterpoise correction. Open shells are unrestricted, and so is a singlet where that lowers it. Each species has the spin that is lowest in ωB97M-V, which is the main method. ωB97M(2) is a double hybrid.", "CCSD(T)": "On restricted Hartree–Fock orbitals, in x2c-TZVPPall, plus MP2's change on going to x2c-QZVPPall with added diffuse functions. Hf to Hg instead have cc-pwCVTZ-PP and cc-pwCVQZ-PP, with core potentials. The valence is correlated, with any shells just under it, and the rest is frozen. It isn't extrapolated to a complete basis.", "thermal_terms": "An ideal gas at 1 bar, of rigid rotors with PBE0-D3(BJ)'s unscaled harmonic vibrations. The entropy of modes under about 100 cm⁻¹ is damped by Grimme's formula. Only one conformer counts, so entropies and free energies of floppy molecules are rough. All the methods share these terms, and the spin–orbit shift.", "charges_and_bond_orders": "Intrinsic charges and spin populations come from the DFT code's own form of intrinsic atomic orbitals, and bond orders are Wiberg–Mayer indices in similar orbitals.", "spin_orbit_coupling": "Only degenerate radicals' first-order lowering is counted, from their PBE0 orbitals, or for a free atom from the DFT code's built-in PBE atom."}, "check_against_measurements": "This reaction counts as unchecked, as the check had too few cases like it. On 36 measured main-group bond enthalpies (nearly all to H, halogens or alkyls, and none of them to Ga or In), ωB97M-V is off by a mean of 10 kJ/mol (3.1%), and passes the marks that were set beforehand.", "check_of_the_search": "Of 139 random reactions that were searched again, with 2.5 times the effort and other random starts, 0 of 263 species and 2 of 32 saddles came out over 4 kJ/mol lower. The largest fall in a barrier was 41 kJ/mol (13%). The reaction enthalpies moved by a mean of 0.1 kJ/mol (0.04%). That leaves out 1 whose repeat hadn't ended.", "products_less_reactants": {"enthalpy_at_298_K_kJ_per_mol": {"ωB97M-V": 434.9, "PBE0-D3(BJ)": 419.9, "r²SCAN-D4": 414.2, "ωB97M(2)": 441.3, "CCSD(T)": 442.6}, "agreement": "The 5 values agree on its sign. They span 28 kJ/mol, or 7% of ωB97M-V's.", "its_parts_kJ_per_mol": {"ωB97M-V electronic energy": 447.4, "spin–orbit shift": -0.8, "PBE0-D3(BJ) zero-point energy": -16.1, "heating to 298 K": 4.3}, "PBE0-D3(BJ)_entropy_at_298_K_J_per_mol_K": 150, "ωB97M-V_Gibbs_energy_at_1_bar_kJ_per_mol": {"298 K": 390, "500 K": 359, "700 K": 329}, "D3(BJ)_dispersion's_part_of_PBE0's_value_kJ_per_mol": 3.4}, "the_broken_bond_in_PBE0-D3(BJ)": {"ligand": "OH", "distances_Å": {"Ga–O": 1.786}, "bond_order": 0.84, "relaxed_force_constant_N_per_m": 356, "ligand's_intrinsic_charge_e": -0.45, "ligand's_Bader_charge_e": -0.66, "electronic_energy_to_part_the_unrelaxed_fragments_kJ_per_mol": 441, "their_relaxation_afterwards_kJ_per_mol": {"the rest": -9, "the ligand": -1}}, "ceilings_on_the_rate": {"method": "A rough ceiling, as no path was searched: the equilibrium constant, times the rate at which the two products would rejoin if every collision of hard spheres 5 Å across did so, and at most kT/h. A barrier to rejoining, a change of spin or the need to line up makes the real rate lower, perhaps by powers of ten. It's the forward rate alone, in the high-pressure limit, so a small molecule at a reactor's pressure can be far slower, and a surface far faster. The rates aren't checked against measurements, and an error of 10 kJ/mol changes one 8-fold at 300 °C. The methods share their entropies, whose error can be tenfold too, and isn't in the spread.", "200 °C": {"log10_of_the_rate_per_s": {"ωB97M-V": -30.2, "PBE0-D3(BJ)": -28.5, "r²SCAN-D4": -27.9, "ωB97M(2)": -30.9, "CCSD(T)": -31.0}, "spread_across_methods_in_powers_of_ten": 3.1, "in_ωB97M-V": {"set_by": "the products' parting", "ΔH_kJ_per_mol": 435, "log10_of_the_prefactor_of_exp(−ΔH/RT)_per_s": 17.8}}, "300 °C": {"log10_of_the_rate_per_s": {"ωB97M-V": -21.8, "PBE0-D3(BJ)": -20.4, "r²SCAN-D4": -19.9, "ωB97M(2)": -22.4, "CCSD(T)": -22.5}, "spread_across_methods_in_powers_of_ten": 2.6, "in_ωB97M-V": {"set_by": "the products' parting", "ΔH_kJ_per_mol": 434, "log10_of_the_prefactor_of_exp(−ΔH/RT)_per_s": 17.8}}, "400 °C": {"log10_of_the_rate_per_s": {"ωB97M-V": -15.9, "PBE0-D3(BJ)": -14.8, "r²SCAN-D4": -14.3, "ωB97M(2)": -16.4, "CCSD(T)": -16.5}, "spread_across_methods_in_powers_of_ten": 2.2, "in_ωB97M-V": {"set_by": "the products' parting", "ΔH_kJ_per_mol": 434, "log10_of_the_prefactor_of_exp(−ΔH/RT)_per_s": 17.7}}}, "species": [{"species": "Ga(NMe2)2(OH)", "name": "bis(dimethylamido)(hydroxo)gallium", "formula": "C4H13GaN2O", "spin": "singlet", "starts_relaxed": {"by the learned potential": 32, "by DFT, until clearly higher": 1}, "in_PBE0-D3(BJ)": {"bonds_to_the_centre": [{"ligand": "NMe2", "count": 2, "distances_Å": {"Ga–N": 1.81}, "bond_order": 0.92, "relaxed_force_constant_N_per_m": 371, "ligand's_intrinsic_charge_e": -0.32}, {"ligand": "OH", "count": 1, "distances_Å": {"Ga–O": 1.786}, "bond_order": 0.84, "relaxed_force_constant_N_per_m": 356, "ligand's_intrinsic_charge_e": -0.45}], "angles_degrees": {"N–Ga–N": [127], "N–Ga–O": [113, 120]}, "centre's_charge_e": {"intrinsic": 1.06, "Bader": 1.73}, "dipole_moment_D": 1.76, "highest_filled_level_eV": -5.92, "orbital_gap_eV": 5.45, "zero_point_energy_kJ_per_mol": 465.8, "entropy_at_298_K_J_per_mol_K": 462, "strongest_harmonic_infrared_bands_[cm⁻¹,km/mol]": [[830, 116], [1017, 195], [1248, 142], [2972, 411], [3002, 206]], "atoms_Å": "Ga 0.000 0.000 0.000; C 1.578 -2.254 0.853; N 0.464 -1.374 1.083; C -0.267 -1.690 2.282; H 1.256 -3.305 0.832; H 2.055 -2.045 -0.104; H 2.344 -2.166 1.638; H -1.096 -0.996 2.433; H 0.372 -1.630 3.174; H -0.683 -2.707 2.249; C 2.431 0.570 -1.443; N 1.017 0.764 -1.276; C 0.445 1.680 -2.230; H 2.673 0.099 -2.407; H 2.841 -0.058 -0.651; H 2.969 1.529 -1.409; H -0.621 1.815 -2.045; H 0.569 1.320 -3.261; H 0.924 2.668 -2.171; O -1.620 0.738 0.150; H -2.230 0.236 0.689"}}, {"species": "Ga(NMe2)2", "name": "bis(dimethylamido)gallium", "formula": "C4H12GaN2", "spin": "doublet", "⟨S²⟩_in_ωB97M-V": 0.754, "starts_relaxed": {"by the learned potential": 32, "by DFT, until clearly higher": 1}, "in_PBE0-D3(BJ)": {"bonds_to_the_centre": [{"ligand": "NMe2", "count": 2, "distances_Å": {"Ga–N": 1.851}, "bond_order": 1.0, "relaxed_force_constant_N_per_m": 199, "ligand's_intrinsic_charge_e": -0.28}], "angles_degrees": {"N–Ga–N": [114]}, "centre's_charge_e": {"intrinsic": 0.55, "Bader": 1.01}, "centre's_intrinsic_spin_population": 0.69, "dipole_moment_D": 0.38, "highest_filled_level_eV": -5.34, "orbital_gap_eV": 2.82, "zero_point_energy_kJ_per_mol": 427.2, "entropy_at_298_K_J_per_mol_K": 428, "strongest_harmonic_infrared_bands_[cm⁻¹,km/mol]": [[991, 196], [1232, 86], [2969, 517], [3003, 172], [3102, 38]], "atoms_Å": "Ga 0.000 0.000 0.000; C 0.332 0.447 -2.834; N 0.897 0.568 -1.516; C 2.331 0.711 -1.534; H -0.748 0.298 -2.781; H 0.761 -0.392 -3.402; H 0.514 1.359 -3.420; H 2.622 1.650 -2.027; H 2.826 -0.107 -2.078; H 2.733 0.729 -0.520; C 1.252 1.977 1.678; N 0.726 0.638 1.579; C 0.385 0.077 2.859; H 0.572 2.654 2.215; H 1.431 2.398 0.688; H 2.207 1.980 2.223; H 1.279 -0.022 3.491; H -0.335 0.697 3.414; H -0.049 -0.918 2.743"}}, {"species": "OH", "name": "hydroxyl radical", "formula": "HO", "smiles": "[OH]", "spin": "doublet", "⟨S²⟩_in_ωB97M-V": 0.753}], "run_times": ["search over shapes, conformers and spins, with the learned potential OrbMol-v2, 3 runs (2 to 21 atoms): 14 to 147 s each on 4 vCPUs (AMD EPYC, Intel Xeon).", "PBE0-D3(BJ) relaxations and vibrations, in the DFT code, 2 runs (19 to 21 atoms): 188 to 204 s each on 8 vCPUs (AMD EPYC).", "single points in four functionals, with PBE0's charges and bond orders, in the DFT code, 2 runs (19 to 21 atoms): 81 to 153 s each on 8 vCPUs (AMD EPYC).", "PBE0-D3(BJ) relaxations and vibrations, in the DFT code (2 atoms): 5 s on 4 vCPUs (AMD EPYC).", "single points in four functionals, with PBE0's charges and bond orders, in the DFT code (2 atoms): 8 s on 4 vCPUs (AMD EPYC).", "CCSD(T) in a triple-zeta basis, and MP2 in a quadruple-zeta one, in the DFT code, 2 runs (19 to 21 atoms): 333 to 1,063 s each on 32 vCPUs (AMD EPYC).", "CCSD(T) in a triple-zeta basis, and MP2 in a quadruple-zeta one, in the DFT code, in which at least one calculation stopped for want of memory (19 atoms): 67 s on 16 vCPUs (AMD EPYC).", "CCSD(T) in a triple-zeta basis, and MP2 in a quadruple-zeta one, in the DFT code (2 atoms): 3 s on 4 vCPUs (AMD EPYC).", "PBE0-D3(BJ) single points of the two unrelaxed fragments, in the DFT code (19 atoms): 10 s on 4 vCPUs (AMD EPYC)."]}